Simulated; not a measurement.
{"formula": "Mo2FeCo3", "space_group": "P6_3/mmc", "property": "electric field gradients and quadrupole couplings", "method": {"name": "r²SCAN", "program": "dft", "known_error": "In our tests on 74 crystals, none a known magnet or with a U, 83 quadrupole couplings lay typically 10% from the measured ones, but small ones can be far off, and in four salts with nearly degenerate d orbitals Fe's Mössbauer splittings were mostly 1.6 to 3 times too large."}, "notes": ["The gradients are for atoms at rest. Vzz is the tensor's principal value of largest size. A coupling is the size of eQVzz/h, for the isotope's tabulated quadrupole moment Q (Stone, IAEA, INDC(NDS)-0833, 2021).", "The gradients are those of the magnetic state, whose order, uneven filling of the orbitals or slight distortion can give a site a gradient or an asymmetry that the structure's symmetry forbids. Where it makes a site's atoms differ, the largest is given. An NQR line leaves out the hyperfine field of that order, which would split it.", "The remaining notes are on the crystal's structure and ground state.", "r²SCAN puts the magnetic metals Cr, Fe and Co too low in energy beside many of their compounds, so one that has been made can seem unstable, most of all where that element is among its competing phases.", "r²SCAN can give a metal moments that are too large, or that the real one lacks, and can choose the wrong order."], "caution": "Some of these results are doubtful; see the notes after them.", "values": {"sites": {"Mo": {"Vzz_1e21_V_per_m2": 0.23, "asymmetry": 0.0, "isotope": "95Mo", "quadrupole_coupling_size_MHz": 0.122, "highest_NQR_line_MHz": 0.037}, "Fe": {"Vzz_1e21_V_per_m2": -3.81, "asymmetry": 0.0}, "Co": {"Vzz_1e21_V_per_m2": 3.5, "asymmetry": 0.93, "Vzz_axis": "at right angles to c", "isotope": "59Co", "quadrupole_coupling_size_MHz": 35.6, "highest_NQR_line_MHz": 6.91}}}, "structure": {"cell": {"a": 4.764, "c": 7.593}, "sites": [["Mo", "4f", "1/3", "2/3", 0.0561], ["Fe", "2a", 0, 0, 0], ["Co", "6h", 0.8292, 0.6584, 0.25]], "relaxed_in": "r²SCAN", "starting_structure": "a calculated one from the Alexandria database"}, "ground_state": {"method": "r²SCAN", "program": "dft", "energy_above_hull_meV_per_atom": 147, "magnetic_order": "ferromagnetic"}, "notes_on_the_results": {"notes": ["By Löwdin's projections, Co's d orbitals hold 7.73 electrons, and dxy + dx²−y² − (dxz + dyz)/2 − dz² is +0.07, with z along the axis of Vzz. These counts move charge from anions to cations, so they compare only between sites with like neighbours, and to about 0.03 electron. A positive imbalance makes Vzz more positive, but uneven p orbitals, which aren't counted, often outweigh it.", "At Mo and Fe, a coarser mesh of k-points may change the gradient by up to a quarter, or by 0.04 × 10²¹ V/m² where it is small.", "Where the asymmetry is near 1, Vzz's sign and axis say little."]}, "run_times": {"this_property": ["r²SCAN single point with electric field gradients, 2 runs (12 atoms, spin-polarised): 38 s (847 k-points) and 77 s (1,764 k-points) on 16 vCPUs (Intel Xeon).", "r²SCAN single point (12 atoms, 847 k-points, spin-polarised): 26 s on 16 vCPUs (Intel Xeon).", "Together these used 38 vCPU-minutes."]}}